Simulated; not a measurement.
{"formula": "NaSr2CeS4", "space_group": "P2/m", "property": "band gap", "method": {"name": "HSE06, without phonons or spin–orbit coupling", "program": "dft", "known_error": "We have no test on such magnets, and in our tests on 44 magnetic insulators of 3d metals HSE06 missed the measured gap by 0.7 eV on average."}, "notes": ["Whether the gap is direct is judged in the zone of the magnetic cell, which is twice as large as the crystal's primitive cell and folds its bands.", "The remaining notes are on the crystal's structure and ground state.", "r²SCAN leaves the 4f electron of trivalent Ce at the Fermi level, which can make an insulator a metal. A partly filled 4f shell has several states in r²SCAN, and a calculation can end in one that is up to 0.1 eV per atom above the lowest.", "r²SCAN+rVV10 can choose the wrong magnetic order, or give one to a crystal that really has none."], "caution": "The crystal's structure or ground state is in some doubt; see the notes after the results.", "values": {"band_gap_eV": 2.64, "gap_type": "direct", "least_direct_gap_eV": 2.64}, "structure": {"cell": {"a": 7.176, "b": 4.208, "c": 7.204, "beta": 108.84}, "sites": [["Na", "1a", 0, 0, 0], ["Sr", "1f", 0, 0.5, 0.5], ["Sr", "1g", 0.5, 0, 0.5], ["Ce", "1e", 0.5, 0.5, 0], ["S", "2m", 0.2575, 0, 0.7617], ["S", "2n", 0.2582, 0.5, 0.244]], "relaxed_in": "r²SCAN+rVV10", "starting_structure": "a calculated one from the Alexandria database"}, "ground_state": {"method": "r²SCAN+rVV10", "program": "dft", "energy_above_hull_meV_per_atom": 30, "band_gap_eV": 0.56, "magnetic_order": "antiferromagnetic", "kind_of_order_is_decided_in_this_method": false}, "notes_on_the_results": {"notes": ["The remaining notes are on the crystal's structure and ground state.", "The magnetic order is undecided, since the states that were compared may fill their orbitals differently."]}, "run_times": {"this_property": ["HSE06 single point with band energies (16 atoms, 20 k-points, bands at 6 k-points, spin-polarised): 9.5 min on 16 vCPUs (Intel Xeon)."]}}